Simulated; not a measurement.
{"formula": "La2VRh3As4", "space_group": "P-4m2", "property": "magnetic moments under pressure", "method": {"name": "r²SCAN, from cells of slightly less and more volume with the shape and atoms relaxed, at 0 K", "program": "dft", "known_error": "In our tests of r²SCAN on three strongly magnetic metals, the net moment's fall with pressure was within 12% of the measured one in two of them, but three times too small in YFe₂, and in 29 crystals whose d ln m/d ln V was 1 or more, another meta-GGA found no magnetic order in half, and typically differed by a factor of two in the rest."}, "notes": ["The remaining notes are on the crystal's structure and ground state.", "r²SCAN can give a metal moments that are too large, or that the real one lacks, and can choose the wrong order."], "structure": {"cell": {"a": 4.356, "c": 9.988}, "sites": [["La", "2g", 0, 0.5, 0.2608], ["V", "1a", 0, 0, 0], ["Rh", "1b", 0.5, 0.5, 0], ["Rh", "2g", 0, 0.5, 0.6134], ["As", "1c", 0.5, 0.5, 0.5], ["As", "1d", 0, 0, 0.5], ["As", "2g", 0, 0.5, 0.8669]], "relaxed_in": "r²SCAN", "starting_structure": "a calculated one from the Alexandria database"}, "values": {"log_moment_slope_with_log_volume": 0.93, "hydrostatic_bulk_modulus_GPa": 128}, "ground_state": {"method": "r²SCAN", "program": "dft", "energy_above_hull_meV_per_atom": 41, "magnetic_order": "antiferromagnetic"}, "notes_on_the_results": {"notes": ["With 2% less and more volume (steps of 0.02 in ln V), and the shape and atoms relaxed, in the same magnetic order, the pressure changes by +2.69 and −2.43 GPa, which is a bulk modulus of 128 GPa. Each 1% of volume changes a by 0.34% and c by 0.33%.", "The integral of the spin density's size, which is 0.35 μB per atom, changes by −1.88% when squeezed and by +1.82% when stretched, so d ln m/d ln V is 0.93."]}, "run_times": {"this_property": ["r²SCAN relaxation in a fixed cell, 5 runs (20 atoms, 256 k-points, spin-polarised): from 33 s (2 steps) to 2.9 min (4 steps) on 16 vCPUs, summing to 7.9 min."]}}